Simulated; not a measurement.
{"formula": "FeNi14Si", "space_group": "P4/mmm", "property": "plasma frequency and Fermi velocity", "method": {"name": "r²SCAN", "program": "The DFT code and BoltzTraP2 26.3.1", "known_error": "In our tests on 28 metals, its plasma frequencies missed the measured ones by 13% in the median and were mostly too high, most of all in the magnets Fe and FeSn, at 1.7 and 2.6 times the measured."}, "notes": ["BoltzTraP2 interpolated the bands from 735 irreducible k-points. The sums over the Fermi surface are at 300 K, without spin–orbit coupling. The plasma frequency is Drude's, unscreened. All electrons are taken to have one mean free path λ, which isn't calculated. Correlations that make electrons heavier are left out.", "These are the figures of the magnetic order that is given, and can change much with that order.", "The remaining notes are on the crystal's structure and ground state.", "r²SCAN puts the magnetic metals Cr, Fe and Co too low in energy beside many of their compounds, so one that has been made can seem unstable, most of all where that element is among its competing phases.", "r²SCAN can give a metal moments that are too large, or that the real one lacks, and can choose the wrong order."], "values": {"plasma_frequency_eV": 4.62, "rms_fermi_velocity_1e5_m_per_s": 2.76, "resistivity_times_mean_free_path_1e-16_ohm_m2": 9.72, "lowest_plasma_frequency_eV": 4.55, "highest_plasma_frequency_eV": 4.66, "resistivity_times_mean_free_path_along_best_axis_1e-16_ohm_m2": 9.33, "resistivity_times_mean_free_path_along_worst_axis_1e-16_ohm_m2": 10.6, "spin_polarisation_of_current_percent": 67}, "structure": {"cell": {"a": 4.937, "c": 6.948}, "sites": [["Fe", "1a", 0, 0, 0], ["Ni", "1b", 0, 0, 0.5], ["Ni", "1d", 0.5, 0.5, 0.5], ["Ni", "2e", 0, 0.5, 0.5], ["Ni", "2f", 0, 0.5, 0], ["Ni", "8r", 0.2516, 0.2516, 0.2494], ["Si", "1c", 0.5, 0.5, 0]], "relaxed_in": "r²SCAN", "starting_structure": "a calculated one from the Alexandria database"}, "ground_state": {"method": "r²SCAN", "program": "dft", "energy_above_hull_meV_per_atom": 31, "magnetic_order": "ferromagnetic"}, "notes_on_the_results": {"notes": ["The plasma frequency is 4.66 eV in the ab plane and 4.55 along c, with a root mean square of 4.62.", "The resistivity times λ is 9.33 × 10⁻¹⁶ Ω m² in the ab plane and 10.6 along c, with a harmonic mean of 9.72.", "The mean plasma frequency is 4.22 eV for the majority spin and 1.88 eV for the minority spin, which add in squares. In these sums the two spins have 0.17 and 0.96 states per eV and atom, with root-mean-square velocities of 6.48 and 1.22 × 10⁵ m/s. With one relaxation time, the current's spin polarisation is 67%, in favour of the majority spin."]}, "run_times": {"this_property": ["r²SCAN single point with band energies, 13 runs (16 atoms, 1,280 k-points, spin-polarised): from 37 s (bands at 60 k-points) to 95 s (bands at 154 k-points) on 16 vCPUs, summing to 13 min.", "BoltzTraP2, band interpolation and Boltzmann transport, 4 runs (16 atoms, 26 bands): from 11 s (60 irreducible k-points) to 24 s (735 irreducible k-points) on 4 vCPUs (AMD EPYC), summing to 70 s.", "Together these used 3.6 vCPU-hours."]}}